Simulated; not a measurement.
{"material": "amorphous Ta₅₁Si₁₉Al₁₅Ti₁₅ oxide", "nominal_atomic_percent": {"Al": 4.72, "O": 68.55, "Si": 5.97, "Ta": 16.04, "Ti": 4.72}, "how_its_cells_were_made": "The learned potential PET-MAD-S 1.6 cooled 6 melts of about 100 atoms (starting temperature 3900 to 4300 K) at 87 to 94 K/ps, with its pressure corrected to DFT's, to 45% of their starting temperature, and then to 300 K in a few ps. VASP, in r²SCAN+rVV10 without spin, then relaxed each glass's atoms and volume at 0 K. Springs kept the hot anions from pairing. So fast a quench leaves more disorder than a real glass has, and the composition may really crystallise or unmix.", "cell": "Number 3 of 6. One cell's values scatter about the glass's.", "atoms_in_the_cell": {"Al": 4, "O": 68, "Si": 6, "Ta": 16, "Ti": 5}, "structure": {"method": "A learned potential's quench, last relaxed in r²SCAN+rVV10 by our DFT code.", "cubic_cell_side_angstrom": 11.217, "positions_angstrom": {"Al": [[1.43, 2.62, 6.79], [10.43, 7.75, 0.39], [9.17, 2.21, 1.35], [6.0, 9.23, 1.01]], "O": [[7.91, 2.76, 8.35], [5.58, 3.76, 3.13], [3.75, 0.37, 9.31], [10.97, 8.03, 9.98], [8.95, 0.22, 3.75], [8.55, 6.59, 7.9], [9.49, 4.21, 6.85], [6.58, 10.24, 4.6], [4.24, 0.49, 0.74], [6.82, 5.21, 1.39], [8.84, 1.97, 10.88], [3.52, 0.09, 4.35], [0.08, 6.52, 7.69], [6.49, 5.08, 7.45], [3.65, 8.46, 4.28], [4.39, 6.53, 2.59], [3.1, 8.6, 9.44], [4.64, 9.47, 2.11], [9.44, 3.94, 1.51], [7.27, 10.29, 1.64], [0.5, 3.43, 5.53], [6.4, 1.08, 10.37], [2.9, 2.53, 10.81], [8.1, 0.69, 6.15], [3.75, 10.07, 6.7], [6.72, 7.71, 1.09], [9.86, 5.12, 4.45], [1.37, 10.77, 11.05], [3.14, 4.16, 1.79], [8.49, 8.69, 9.56], [9.55, 0.17, 8.94], [10.25, 9.26, 7.33], [7.73, 6.58, 5.27], [4.98, 7.28, 6.18], [7.61, 1.96, 2.26], [5.29, 0.79, 6.26], [5.73, 9.5, 10.53], [6.1, 7.29, 8.76], [0.6, 3.59, 0.41], [2.84, 7.51, 0.77], [4.64, 5.64, 10.98], [10.63, 0.27, 5.8], [1.44, 7.66, 3.22], [0.12, 6.35, 1.01], [5.47, 1.08, 2.92], [8.51, 6.71, 2.79], [1.97, 4.01, 7.69], [6.94, 8.91, 7.0], [1.3, 10.42, 8.29], [10.59, 9.29, 1.18], [2.44, 6.71, 6.5], [4.97, 3.24, 9.26], [7.21, 4.91, 9.88], [5.39, 2.9, 0.81], [10.0, 7.75, 4.64], [9.9, 4.74, 9.66], [6.97, 10.93, 8.37], [2.25, 9.86, 2.12], [10.48, 1.04, 1.56], [3.82, 5.95, 8.6], [0.3, 1.73, 7.82], [1.61, 6.03, 9.84], [1.43, 9.01, 5.75], [8.99, 6.6, 0.31], [2.66, 1.43, 6.42], [2.06, 1.19, 2.07], [9.41, 2.54, 4.79], [0.19, 10.35, 3.46]], "Si": [[6.03, 2.5, 2.23], [7.73, 6.54, 1.37], [9.35, 0.97, 5.13], [10.19, 3.85, 5.42], [3.73, 0.36, 5.96], [9.02, 6.49, 4.29]], "Ta": [[4.92, 5.0, 1.74], [7.17, 0.02, 3.16], [10.92, 11.21, 7.69], [6.67, 6.95, 6.79], [3.31, 8.31, 6.03], [0.38, 8.7, 4.29], [8.5, 4.65, 8.41], [0.42, 10.79, 1.55], [6.8, 9.06, 9.08], [8.01, 1.26, 9.4], [10.47, 4.88, 0.3], [10.09, 7.77, 8.38], [4.59, 1.64, 10.45], [5.46, 5.0, 9.19], [3.57, 11.19, 2.45], [3.15, 6.89, 10.26]], "Ti": [[1.79, 5.71, 7.9], [2.45, 10.34, 9.65], [2.1, 2.87, 1.1], [3.19, 8.06, 2.49], [6.67, 10.85, 6.44]]}}, "density": {"method": "The volume that VASP's r²SCAN+rVV10 gave after the learned potential's quench.", "known_error": "It was 4% from the measured density (root mean square) in 45 oxide glasses and dense films.", "g_per_cm3": 5.29}, "thermal_conductivity": {"method": "Calculated by the harmonic theory of Allen and Feldman, in r²SCAN+rVV10 without spin, by our plane-wave PAW DFT code. That relaxed the cell's atoms again at its volume, to 0.003 eV/Å, and found its force constants by perturbation theory, at 500 eV and Γ. They were interpolated to 4×4×4 wavevectors, with the long-ranged forces of the Born charges. A mode's diffusivity sums its couplings to the others by the heat flux, and we gave that sum's delta function a Gaussian's standard deviation of 1.2 meV, which is four spacings of the lower half of the modes. The modes have Bose–Einstein statistics, and the structure is frozen at every temperature. Anharmonicity, the long free paths of sound waves, any electrons' heat and a film's interfaces are left out.", "known_error": "It usually reads low, and it failed its check on films. For about 55 bulk oxide glasses at room temperature, it gave a median 0.8 of the measured value, and 0.65 to 1.1 for eight in ten. About a quarter of those were measured as diffusivities, which we multiplied by our own heat capacities. For 19 oxide and nitride films the median was 0.8 too, but that range was 0.5 to 1.6, and it predicted the changes between one laboratory's films no better than assuming none. In–Zn and In–Ga–Zn oxides read 0.45 to 0.75, and no oxide of Hf or Zr could be checked. Other temperatures are nearly unchecked, and the cold values can be much lower still, as Si₃N₄'s was at 100 K.", "at_300_k_w_per_m_k": 0.619, "along_x_y_and_z_at_300_k_w_per_m_k": [0.651, 0.687, 0.517], "by_temperature_w_per_m_k": {"100 K": 0.33, "150 K": 0.438, "200 K": 0.516, "250 K": 0.574, "300 K": 0.619, "400 K": 0.681, "500 K": 0.72, "600 K": 0.745}}, "dielectric_response": {"method": "Perturbation theory in r²SCAN+rVV10 by our DFT code, on a shifted 2×2×2 mesh, with the ions' part from the harmonic modes at Γ. One soft mode can dominate that part in a cell.", "known_error": "These weren't themselves checked against measurements. In 356 oxide cells both constants were a median 2% above those of a method in VASP, whose static constant erred by about 25% against measured oxides. That one was 1.6 to 1.8 times too high for five of nine films with much La or Zr, and only 0.4 to 0.6 of the four highest measured constants, those of Nb₂O₅, SrTa₂O₆, LaLuO₃ and a bismuth borate.", "electronic_dielectric_constant": 3.53, "static_dielectric_constant": 11.1, "mean_born_charges_e": {"Al": 3.21, "O": -2.18, "Si": 3.73, "Ta": 5.54, "Ti": 4.81}}, "run_times": ["r²SCAN+rVV10 relaxation, perturbation theory with a field and Allen–Feldman sums in our DFT code (99 atoms): 516 s on 16 vCPUs (AMD EPYC)."]}